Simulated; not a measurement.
{"formula": "GaAlN2", "space_group": "I-42d", "property": "surface energy and band edges", "of": {"face": "(1 1 0)", "termination": "GaAlN2, with GaAlN2 at 1.57 Å beneath it as cut"}, "method": {"name": "r²SCAN on a slab, with HSE06 for the band edges that are marked so", "program": "dft", "known_error": "In our tests on ten faces, ionisation energies were on average 0.4 eV off in HSE06 and 0.8 in r²SCAN, and up to 1.1 and 1.7 too low (MgO), and seven faces' affinities 0.3 and 0.4 eV off on average, and up to 0.9 and 1.2; the surface energy is untested."}, "notes": ["The band edges are the crystal's own, and leave out the face's states in the gap.", "The cut breaks 7.2 Al–N (1.89 Å) and 7.2 Ga–N (1.95 Å) bonds per nm², for the two new faces together.", "The slab is bare and stoichiometric. A learned potential (PET-OMat) chose its cut and starting positions, from which r²SCAN relaxed it, with its middle held. A reconstruction may have been missed.", "The remaining notes are on the crystal's structure and ground state.", "The gap in r²SCAN is typically 20 to 30% too narrow, by our tests."], "caution": "The crystal's structure or ground state is in some doubt; see the notes after the results.", "structure": {"cell": {"a": 4.432, "c": 8.871}, "sites": [["Ga", "4a", 0, 0, 0], ["Al", "4b", 0, 0, 0.5], ["N", "8d", 0.2626, 0.25, 0.125]], "relaxed_in": "r²SCAN", "starting_structure": "a calculated one from the Alexandria database", "slab": {"atoms": 48, "thickness_A": 18.8, "surface_cell": {"a": 5.43, "b": 5.43, "gamma": 109.5}}}, "values": {"surface_energy_J_per_m2": 2.28, "ionisation_energy_eV": 6.23, "electron_affinity_eV": 2.8, "ionisation_energy_hse06_eV": 6.71, "electron_affinity_hse06_eV": 2.48, "gap_at_face_eV": 2.75, "filled_surface_states_above_valence_top_eV": 0.32, "empty_surface_states_below_conduction_bottom_eV": 0.36, "tensile_surface_stress_averaged_over_directions_N_per_m": -0.8, "outer_atoms_move_out_from_slab_middle_A": {"N": 0.0, "Al": -0.2, "Ga": -0.2}}, "ground_state": {"method": "r²SCAN", "program": "dft", "energy_above_hull_meV_per_atom": 14, "magnetic_order": "none"}, "notes_on_the_results": {"notes": ["The remaining notes are on the crystal's structure and ground state.", "Another structure of this formula, one from the Materials Project in space group P3m1, lies 6 meV per atom below the crystal."]}, "run_times": {"this_property": ["The learned potential PET-OMat, first guess at the structure, which DFT may not use (8 atoms): 10 s on 4 vCPUs (AMD EPYC).", "The learned potential PET-OMat, screening and relaxations of candidate slabs, 3 runs (at most 128 atoms): from 53 s (1 face) to 6.2 min (13 faces) on 16 vCPUs (AMD EPYC), summing to 8.6 min.", "r²SCAN relaxation in a fixed cell, 7 runs (cell with vacuum): from 13 s (32 atoms, 9 k-points, 5 steps) to 2.2 min (80 atoms, 36 k-points, 5 steps) on 16 vCPUs (AMD EPYC), summing to 5.7 min.", "r²SCAN single point, 7 runs: from 7 s (8 atoms, 128 k-points) to 87 s (8 atoms, 2,210 k-points) on 4 vCPUs (AMD EPYC), summing to 3.0 min.", "r²SCAN single point, 9 runs: from 14 s (48 atoms, 16 k-points, cell with vacuum) to 3.0 min (80 atoms, 78 k-points, cell with vacuum) on 16 vCPUs (AMD EPYC), summing to 9.0 min.", "r²SCAN single point with band energies, 2 runs (cell with vacuum): 51 s (48 atoms, 16 k-points, bands at 38 k-points) and 76 s (88 atoms, 10 k-points, bands at 21 k-points) on 16 vCPUs (AMD EPYC).", "r²SCAN single point with band energies (8 atoms, 75 k-points, bands at 1 k-point): 4 s on 4 vCPUs (AMD EPYC).", "HSE06 single point with band energies (8 atoms, 75 k-points, bands at 1 k-point): 11 s on 16 vCPUs (AMD EPYC).", "HSE06 single point, 3 runs (cell with vacuum): from 2.7 min (32 atoms, 9 k-points) to 30 min (48 atoms, 15 k-points) on 16 vCPUs (AMD EPYC), summing to 37 min.", "Together these used 17 vCPU-hours.", "These runs were for 4 cuts of its faces together."]}}